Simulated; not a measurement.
{"formula": "Ni12GaAs3", "space_group": "P4/mmm", "property": "orbital make-up of the electronic states", "method": {"name": "r²SCAN, with Löwdin's projections of the states", "program": "our DFT code", "known_error": "In our tests on 61 crystals, our DFT code and VASP agreed within 0.05 eV on a centre and 1 point on a share nine times in ten, but another choice of orbitals often changes a share by 10 to 60% of itself, and typically moves a centre by 0.1 eV, or by 0.3 for an early metal's d and 0.7 for a metal's p."}, "notes": ["Our DFT code projects the states on free atoms' orbitals, made orthogonal by Löwdin's method, and our own script averages over energy, so counts and shares are approximate.", "A shell's centre is the mean energy of the middle 80% of its filled states, over all its element's atoms, and its marks are the means around their 10% and 90% points. Its count includes its share of the bonds, so a formally empty shell has one too.", "Energies are from the Fermi level, and states are counted down to −12 eV, or −17 for Ga 4s, Ga 4p, As 4s and As 4p. A shell may have gaps between its marks, so its centre is a mean and needn't be a level. Weight in a distant band can pull a mark far out, and the centre too.", "Densities of states are of both spins, and are converged to about 5%, except beside narrow peaks and in dips. Those at the Fermi level are averaged over about 0.1 eV, so beside a steep edge they take in its tail.", "The rest of the states lies in shells that aren't named, such as most elements' outer s, or in no orbital, as between the atoms. Most metals' empty p shells aren't projected on, so their neighbours' counts and shares take in part of that weight."], "values": {"filled_shells": {"Ni 3d": {"electrons_per_atom": 8.9, "centre_eV": -2.12, "lower_mark_eV": -4.1, "upper_mark_eV": -0.8}, "Ga 4s": {"electrons_per_atom": 1.3, "centre_eV": -7.72, "lower_mark_eV": -9.9, "upper_mark_eV": -2.9}, "Ga 4p": {"electrons_per_atom": 2.5, "centre_eV": -4.45, "lower_mark_eV": -7.7, "upper_mark_eV": -2.1}, "As 4s": {"electrons_per_atom": 1.7, "centre_eV": -12.84, "lower_mark_eV": -14.2, "upper_mark_eV": -5.4}, "As 4p": {"electrons_per_atom": 3.7, "centre_eV": -5.98, "lower_mark_eV": -8.0, "upper_mark_eV": -3.1}}, "states_at_the_fermi_level_per_eV_per_atom": 0.6, "mean_states_per_eV_per_atom_in_ranges_from_the_fermi_level": {"−1.5 to 0 eV": 1.75, "−0.3 to 0 eV": 0.64, "0 to 0.3 eV": 0.87, "0 to 1.5 eV": 0.52}, "shares_at_the_fermi_level_percent": {"Ni 3d": 82, "As 4p": 13, "Ga 4p": 1, "As 4s": 1, "the rest": 3}, "states_at_the_fermi_level_per_eV_per_atom_of_its_element": {"Ni 3d": 0.66, "Ga 4s": 0.015, "Ga 4p": 0.11, "As 4s": 0.033, "As 4p": 0.42}}, "structure": {"cell": {"a": 3.546, "c": 14.179}, "sites": [["Ni", "1a", 0, 0, 0], ["Ni", "1b", 0, 0, 0.5], ["Ni", "2g", 0, 0, 0.2522], ["Ni", "4i", 0, 0.5, 0.126], ["Ni", "4i", 0, 0.5, 0.3753], ["Ga", "1c", 0.5, 0.5, 0], ["As", "1d", 0.5, 0.5, 0.5], ["As", "2h", 0.5, 0.5, 0.2458]], "relaxed_in": "r²SCAN", "starting_structure": "a calculated one from the Alexandria database"}, "ground_state": {"method": "r²SCAN", "program": "our DFT code", "energy_above_hull_meV_per_atom": 48, "magnetic_order": "none"}, "notes_on_the_results": {"notes": ["Within 1.5 eV of the Fermi level the density of states, per eV and atom and averaged over about 0.1 eV, is highest (3.69) at −1.35 eV. It stays above half of that from −1.78 to −0.93 eV, which reaches beyond those 1.5 eV. Within 1.5 eV of the Fermi level it is lowest (0.24) at the upper end of that range."]}, "run_times": {"this_property": ["Our DFT code, r²SCAN single point with density of states (16 atoms, 300 k-points, 1,805-point k-mesh for the density of states): 25 s on 16 vCPUs (AMD EPYC)."]}}